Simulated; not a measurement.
{"film": "amorphous In–Ga–Zn oxide (In:Ga:Zn = 10:1:1)", "defect": "one H in an oxygen vacancy", "method": "Plane-wave PAW DFT in VASP 6.6.1, with the potentials In_d, Ga_d_GW, Zn, O and H, at 450 eV, in a periodic amorphous cell of about 72 metal atoms, made self-consistent at the one k-point (¼, ¼, ¼). Each run begins with a rough one in PBEsol, which in a charged cell gives a BRMIX warning, as it starts from neutral atoms. Every run is a single point at a structure that r²SCAN relaxed in our DFT code, in a cell that a learned potential had quenched. A defect's structure is a minimum from a search about one site. It needn't be the lowest there, nor its charge the stable one. The cell has one defect for about 100 O, and a uniform background cancels any charge. Its O are matched to the perfect film's by the least movement, which also names any vacant site, and a distance from the defect is from the nearest of that site and its H. r²SCAN and LAK are meta-GGAs, and HSE06 is a screened hybrid. A shift is a core electron's binding energy, as XPS sees it, less its element's mean in the perfect cell. An initial-state shift has no hole, and is that of the depth of r²SCAN's 1s level, for the metals too. A shift with the hole comes from the cost in total energy of taking an electron from one atom's O 1s, In 3d, Ga 2p or Zn 2p shell and out of the cell, while the valence electrons relax, without spin, and the atoms and the other core electrons are held. That cost less the 1s level's depth is set against its mean over eight O, or two atoms of that metal, drawn at random from the perfect cell, and the difference is added to the initial-state shift. A defect's cell is aligned with the perfect one on the levels of the half of the atoms that lie furthest from the defect. The atoms described are any hydroxyl's O, the nearest metal to any H on metal and, where electrons are trapped, the nearby metal or pair of metals whose spheres gain most s electrons in r²SCAN. Beside an H, those must also match the metals that hold the electrons in our DFT code. If that leaves no O or no metal, the most changed one is added, which is that within 4 Å whose 1s level the defect moves most, up or down. In, Ga and Zn count as bonded to O within 2.65, 2.35 and 2.5 Å, and to H within 2.45, 2.2 and 2.25, and H to O within 1.3.", "film's_making": "The film is modelled by 7 cubic, periodic and stoichiometric cells of 177 atoms, with no surface and no hydrogen of their own. A learned potential cooled each from a melt, at 30 K/ps from 1,900 to 700 K, at no pressure. Most compositions were cooled more slowly, but those like this one then tend to crystallise. 1 more of this film's cells was dropped for beginning to crystallise. r²SCAN relaxed the cells to zero pressure, though a cube keeps a shear stress of about 1 GPa, and aged them: it put a vacancy (neutral, and +2) or a proton at each O, or a hydride beside each metal atom, relaxed, undid that and relaxed again, and kept any form that was over 0.04 eV lower with no O–O or metal–metal bond. A wider search can still find lower ones. A sputtered or ALD film isn't made so, and its structure may differ.", "known_errors": "An initial-state shift can have the wrong sign beside a defect: in our first 450 or so defects, r²SCAN's hole added 0.4 to 1.0 eV at a hydroxyl, and took 0.3 to 1.0 eV from a metal with trapped electrons, 0.2 ± 0.1 from a hydride's metal and 0.1 ± 0.2 from an O beside a vacancy. Beside a charged defect that was alone, with no free carriers, the shifts would be roughly 0.2 eV higher for each positive charge and lower for each negative one, which can be 100% of them, and that isn't added. The few drawn atoms leave the zero of the shifts with a hole unsure by about 0.04 eV, or 8% of a shift of 0.5 eV. In five defects' cells, a cutoff of 600 eV or four k-points moved r²SCAN's shifts by at most 0.01 eV, or 2% of their mean size. Between gases, such shifts were within about 5% of those of PySCF with all electrons, though each metal had only two or three gases. No larger cell was tried, and no second code has repeated a film.", "lab_check": "Against hydroxyls' measured O 1s shifts in eight crystalline hydroxides and oxyhydroxides, r²SCAN's were 14% (0.16 eV) off on average, mostly too small, which passes our bar of 25%. LAK's and HSE06's were 12% off. In amorphous InGaZnO₄, ZnGa₂O₄ and ZnAl₂O₄, seven separations of O 1s from a metal's line, less the same in that metal's own oxide, were 92% (0.23 eV) off in r²SCAN, which misses that bar, though the sources themselves scatter by 0.1 to 0.3 eV. The shifts of metal–metal bonds in GaSe and InSe had the right sign and were 33% too small, but are too few for a test. No shift at a vacancy or a hydride was checked.", "series": "XPS shifts: single H atoms in oxygen vacancies in amorphous In–Ga–Zn oxide (In:Ga:Zn = 10:1:1)", "cell": {"name": "cell 5, site 95", "atoms_with_no_defect": "In60 Ga6 Zn6 O105", "side_Å": 13.35, "film's_density_g/cm³": 6.57}, "charge": "+1", "hydrogen_is": "H on metal", "metals_about_the_vacant_site_in_the_perfect_film": "In3Ga", "atoms_within_4_Å_of_the_defect_or_described_below,_by_their_numbers_in_this_cell,_xyz_in_Å": "the vacant site: -0.04 -0.12 0.32; H 176: 0.00 0.00 0.00; Ga 60: 0.95 0.99 -0.89; In 25: -1.83 -1.15 -0.76; In 58: -0.67 1.69 1.95; O 168: 0.49 2.73 -0.54; In 4: 0.96 -2.72 0.84; O 100: 0.80 0.66 -2.66; O 148: -0.67 -2.87 -0.44; O 102: 2.26 -1.85 -0.50; O 171: 2.77 0.99 -0.46; O 115: 1.38 1.53 2.38; O 72: -0.49 -2.34 2.35; O 91: -2.08 2.17 0.52; O 170: -2.99 -0.60 1.04; O 104: -1.27 0.27 3.39; O 82: 2.25 -1.53 2.31; O 150: -3.01 0.22 -1.62; In 50: 0.64 -1.16 3.64; In 38: 3.45 -0.66 0.81; O 118: -1.35 -1.58 -2.96; In 31: -2.36 -1.53 2.83; Zn 66: 2.94 2.21 1.18; In 37: 0.53 -1.11 -3.76", "atoms": [{"line": "O 1s of atom 115", "is": "the most changed O within 4 Å", "neighbours_(and_how_many_O_each_metal_has)": "Ga at 1.85 Å (4 O), Zn at 2.09 Å (5 O), In at 2.10 Å (4 O)", "from_the_defect_Å": 3.0, "in_the_perfect_film": "Ga at 1.84 Å (4 O), Zn at 2.07 Å (5 O), In at 2.14 Å (5 O)", "moved_from_there_Å": 0.12, "initial-state_shift_in_r²SCAN_eV": 0.53, "of_which_the_change_from_the_perfect_film_eV": 0.37, "shift_with_the_hole_eV": {"r²SCAN": 0.61, "LAK": 0.65, "HSE06": 0.62}}, {"line": "Ga 2p of atom 60", "is": "the nearest metal to an H on metal", "neighbours": "O at 1.80, 1.83 and 1.87 Å; H at 1.64 Å; nearest metal Zn at 3.12 Å", "from_the_defect_Å": 1.64, "in_the_perfect_film": "O at 1.81, 1.85, 1.86 and 1.87 Å; nearest metal In at 3.11 Å", "moved_from_there_Å": 0.09, "initial-state_shift_in_r²SCAN_eV": 0.47, "of_which_the_change_from_the_perfect_film_eV": 0.43, "shift_with_the_hole_eV": {"r²SCAN": 0.3, "LAK": 0.32, "HSE06": 0.32}}], "other_atoms_within_4_Å": {"columns": "the atom (and its neighbours), its distance from the defect in Å, its initial-state shift in r²SCAN, and the change in that from the perfect film, in eV", "rows": ["In 25 (5 O and 1 H, was 6 O) 2.30 0.29 0.38", "In 58 (4 O, was 5 O) 2.52 0.39 0.41", "O 168 (In2Ga) 2.83 0.09 0.06", "In 4 (5 O, was 6 O) 2.83 0.19 0.27", "O 100 (In2Ga) 2.85 0.31 0.02", "O 148 (In4) 2.92 0.52 0.28", "O 102 (In3) 2.96 0.25 0.16", "O 171 (In2GaZn) 2.98 0.77 0.10", "O 72 (In3, was In4) 3.04 0.13 0.06", "O 91 (In3) 3.05 -0.01 0.29", "O 170 (In4) 3.07 0.01 0.20", "O 104 (In4) 3.34 0.45 0.14", "O 82 (In4) 3.35 0.37 0.05", "O 150 (In3) 3.42 -0.84 0.14", "In 50 (5 O) 3.55 0.41 0.01", "In 38 (5 O) 3.56 -0.02 0.05", "O 118 (In4) 3.62 0.39 0.07", "In 31 (5 O) 3.70 0.03 0.07", "Zn 66 (5 O) 3.86 0.21 0.09", "In 37 (5 O) 3.96 0.31 -0.04"]}, "initial-state_shifts_in_r²SCAN_of_the_cell's_104_O": {"mean_change_from_the_perfect_film_of_the_13_within_4_Å_eV": 0.15, "greatest_eV": {"here": 0.77, "at_the_same_sites_in_the_perfect_film": 0.67}, "number_over_+0.8_eV": {"here": 0, "at_the_same_sites_in_the_perfect_film": 0}}, "rough_addition_to_the_shifts_beside_the_defect_if_it_were_alone,_with_no_background_or_free_carriers,_as_a_point_charge_in_the_film's_calculated_static_permittivity_eV": 0.17, "mean_seconds_for_one_hole_on_16_vCPUs,_with_the_last_two_starting_from_r²SCAN's_orbitals": {"the start in PBEsol": 348, "r²SCAN": 560, "LAK": 582, "HSE06": 2860}, "run_times": ["r²SCAN ground state, with core levels and field gradients, in VASP, 2 runs (177 atoms): 680 to 831 s each on 16 vCPUs (AMD EPYC).", "single points with a core hole in r²SCAN, then LAK, then HSE06, in VASP, 2 runs (177 atoms): 3,860 to 4,843 s each on 16 vCPUs (AMD EPYC).", "LAK ground state, with core levels and field gradients, in VASP (177 atoms): 952 s on 16 vCPUs (AMD EPYC).", "HSE06 ground state, with core levels and field gradients, in VASP (177 atoms): 4,119 s on 16 vCPUs (AMD EPYC)."]}